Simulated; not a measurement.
{"step": "CH3C(C)CH* → CH3CC* + CH*", "face": "TaSi₂(10-12)", "about": "Part of a network of reactions for the thermal atomic layer deposition of TaSi2 on itself. The slab was cut from the crystal at rev-vdW-DF2's lattice (a = 4.800, c = 6.586 Å), and is 7.6 Å thick, with its lowest 52% of atoms held and Si outermost. In rev-vdW-DF2 it had the lowest surface energy of 24 endings of 6 low-index faces that aren't polar, each in its smallest cell, at chemical potentials midway between those of the film's equilibria with its two neighbouring solids. In rev-vdW-DF2's tests of this slab with Cl, CO and an adatom, a finer k-mesh than the energies' moved an energy of adsorption by up to 0.009 eV (0.6%), a wider cell (where the site was the same) by 0.01 eV (0.7%), and more held layers by 0.06 eV (3.8%), where the percentages are of those energies' mean size.", "method": "Plane-wave PAW DFT in our DFT code. rev-vdW-DF2 made the structures and vibrations, from starts that learned potentials proposed, and r²SCAN+rVV10, optB88-vdW and RPBE are single points on those structures. optB88-vdW is close kin to rev-vdW-DF2, so their agreement shows little, and RPBE has no dispersion, so it binds large fragments too weakly. A star marks what is adsorbed. Each fragment is alone in its cell on a clean face, where a film that grows is crowded and rough. Energies are electronic, with no zero-point energy unless they say so. The slab is Ta27Si60, with its lowest 45 atoms held, in a cell of 1.53 nm² by 25 Å, with a dipole correction. Its k-mesh is 2×2 shifted for structures and 3×3 shifted for energies, which are extrapolated from a Gaussian smearing of 0.2 eV. Each energy had a search for lower electronic states. rev-vdW-DF2's also tested for a magnet, and the other methods have spin only where it found one. Wavenumbers are with the slab held still, so by the reduced mass the stretch of a bond to one of its atoms is too low, by up to about half where that atom is much the lighter. Reactants and products are each at their lowest found, and apart, from runs that aren't among those timed here. Atoms count as bonded within 1.22 times the sum of their covalent radii plus 0.1 Å, and hollows of different stacking aren't told apart.", "search": "The learned potential PET-MAD began 18 scans and 40 guesses with the bonds half made, and refined the lowest, which it also tried at 24 other places. Another learned potential climbed from 32 copies of the lowest tops. DFT tried 2 of the lowest paths, and a lower one may exist. Moves between sites and conformers are taken to be faster than the step. One calculator jumped between all these structures, which is the likely cause of any warning on its trajectory's energy.", "known_errors": ["Against 15 barriers of small molecules on Ru, Rh, Ir and NiAl, derived from measurements (three are those of functionals that match molecular beams, one of them RPBE), the mean absolute error was 0.41 eV (46% of the mean size) in rev-vdW-DF2, 0.50 (55%) in r²SCAN+rVV10, 0.35 (39%) in optB88-vdW and 0.16 (18%) in RPBE. On average rev-vdW-DF2 put the 7 from the gas 0.56 eV (77%) too low, the 5 splittings on the surface 0.29 eV (31%) too low and the 3 recombinations 0.28 eV (22%) too high. In rev-vdW-DF2, 29 differences between them of over 0.2 eV (0.87 on average) were 58% off, and 86% had the right sign. So rev-vdW-DF2 missed our pass mark (0.2 eV and 25%, with differences under 50% off and 85% right in sign). RPBE met it. Trends between faces are barely tested. No measured case had a halogen, a precursor or a large ligand, or was on Mo or a silicide.", "A random 162 steps were searched again on PET-MAD alone, about three times as hard and from another seed. In rev-vdW-DF2 its top was over 0.1 eV lower (about 14% of a typical barrier) in 24, and that much higher in 11. Only 10 of the lower ones were converged saddles that lead to the products, and those were at most 0.5 eV lower.", "As a test of the program alone, VASP made r²SCAN+rVV10 single points on the same structures for 1099 steps of smaller fragments without spin. Its barriers differed from our DFT code's by a mean 0.004 eV (0.6% of their mean size), and by at most 0.03."], "outcome": "The top is a saddle that was converged on DFT's forces, with a negative curvature along its mode. DFT relaxations from its two sides gave the structures before and after it. Those could stop at 0.05 eV/Å, so either may be a shelf and no true minimum.", "top_above_the_reactants_eV": {"rev-vdW-DF2": 1.61, "r²SCAN+rVV10": 1.7, "optB88-vdW": 1.69, "RPBE": 1.66, "range": "0.09 eV, 5% of their mean size (0.09 eV without RPBE)"}, "reaction_energy_eV": {"rev-vdW-DF2": 0.33, "r²SCAN+rVV10": 0.27, "optB88-vdW": 0.32, "RPBE": 0.35, "range": "0.08 eV, 25% of their mean size (0.06 eV without RPBE)", "signs": "agree"}, "rates": {"about": "By transition-state theory, at kT/h over the highest in free energy of the top and the two sides, with no tunnelling, diffusion or count of equivalent paths. Where two fragments meet, a constant is per site, and is to be multiplied by both coverages. The adsorbate's atoms vibrate harmonically on a rigid slab, with imaginary modes and those under 50 cm⁻¹ raised to that, which understates the entropy of what is loosely bound.", "°C": [200, 300, 400], "forward": {"rev-vdW-DF2_zero_point_change_to_the_top_eV": -0.09, "rev-vdW-DF2_prefactor_over_the_top_at_300_°C_per_s": "4.0e+12", "log10_rate_constant_per_s": {"rev-vdW-DF2": [-3.6, -0.7, 1.3], "r²SCAN+rVV10": [-4.6, -1.6, 0.6], "optB88-vdW": [-4.5, -1.5, 0.7], "RPBE": [-4.2, -1.2, 0.9], "range": [1.0, 0.9, 0.7], "range_without_RPBE": [1.0, 0.9, 0.7]}}, "backward": {"rev-vdW-DF2_zero_point_change_to_the_top_eV": -0.04, "rev-vdW-DF2_prefactor_over_the_top_at_300_°C_per_s": "1.1e+13", "log10_rate_constant_per_s": {"rev-vdW-DF2": [-0.2, 2.2, 3.8], "r²SCAN+rVV10": [-1.9, 0.8, 2.6], "optB88-vdW": [-1.2, 1.3, 3.1], "RPBE": [-0.5, 1.9, 3.6], "range": [1.7, 1.4, 1.2], "range_without_RPBE": [1.7, 1.4, 1.2]}}}, "in_rev-vdW-DF2": {"apart": {"CH3C(C)CH*": "C to 1 Si and 2 Ta; C to 1 Ta; C to 1 Si and 1 Ta", "CH*": "C to 2 Si and 1 Ta", "CH3CC*": "C to 2 Si and 1 Ta; C to 1 Si and 1 Ta"}, "along_the_path": {"before": {"eV_against_the_top_on_the_structures_mesh": -1.08, "parting_C2–C3_Å": 1.49, "bonded": "C to 1 Si and 2 Ta; C to 1 Ta; C to 2 Si"}, "top": {"eV_against_the_top_on_the_structures_mesh": 0.0, "parting_C2–C3_Å": 2.16, "bonded": "C to 1 Si and 2 Ta; C to 1 Si and 1 Ta; C to 2 Si and 1 Ta"}, "after": {"eV_against_the_top_on_the_structures_mesh": -1.06, "parting_C2–C3_Å": 3.39, "bonded": "C to 1 Si and 2 Ta; C to 1 Si and 1 Ta; C to 2 Si and 1 Ta"}}, "at_the_top": {"bonds_to_the_slab_Å": {"C1–Si(s)": [1.9], "C1–Ta(s)": [2.19, 2.22], "C2–Si(s)": [2.11], "C2–Ta(s)": [2.39], "C3–Si(s)": [1.88, 1.99], "C3–Ta(s)": [2.42]}, "own_bonds_Å": {"C1–C2": 1.42, "C3–H4": 1.1, "C2–C5": 1.51, "C5–H6": 1.1, "C5–H7": 1.1, "C5–H8": 1.1}, "bader_charge_e": -3.01, "bader_charges_e": {"C1": -1.27, "C2": -0.47, "C3": -1.43, "H4": 0.06, "C5": 0.04, "H6": 0.02, "H7": 0.01, "H8": 0.03}, "work_function_eV": {"clean": 4.94, "with_it": 4.55}, "d_band_centre_of_the_bonded_atoms_when_clean_eV": 0.58, "largest_move_of_a_slab_atom_Å": 0.57, "wavenumbers_cm-1": "301i 143 183 195 297 354 381 472 517 578 603 809 913 944 981 1037 1248 1347 1416 1424 2921 2985 3003 3022", "structure_Å": "C1 0.00 0.00 0.03; C2 1.07 0.70 0.66; C3 0.91 2.82 0.30; H4 0.98 3.19 1.33; C5 1.42 0.55 2.12; H6 0.64 1.01 2.74; H7 2.39 1.01 2.37; H8 1.47 -0.52 2.37; Ta(s) -1.34 0.54 -1.61; Ta(s) 1.72 -0.59 -1.24; Si(s) -0.68 -1.75 -0.22; Si(s) 2.49 1.84 -0.40; Ta(s) 1.85 4.08 -1.55; Si(s) -0.72 2.94 -0.63"}}, "run_times": ["a search for a fragment's poses with the learned potential PET-MAD (95 atoms): 510 s on 16 vCPUs (AMD EPYC).", "a search for a step's saddles with the learned potential PET-MAD (95 atoms): 869 s on 16 vCPUs (AMD EPYC).", "rev-vdW-DF2 search for a saddle and its ends in our DFT code, with the learned potential PET-MAD choosing the steps, 2 runs (95 atoms): 676 to 3,503 s each on 16 vCPUs (AMD EPYC).", "rev-vdW-DF2 relaxation of a slab in our DFT code (87 atoms): 36 s on 16 vCPUs (AMD EPYC).", "rev-vdW-DF2 single point on a slab in our DFT code, with a search for lower electronic states, 3 runs (87 to 95 atoms): 24 to 342 s each on 16 vCPUs (AMD EPYC).", "r²SCAN+rVV10 single point on a slab in our DFT code, with a search for lower electronic states, 2 runs (87 to 95 atoms): 135 to 205 s each on 16 vCPUs (AMD EPYC).", "optB88-vdW single point on a slab in our DFT code, with a search for lower electronic states, 2 runs (87 to 95 atoms): 43 to 123 s each on 16 vCPUs (AMD EPYC).", "RPBE single point on a slab in our DFT code, with a search for lower electronic states, 2 runs (87 to 95 atoms): 48 to 161 s each on 16 vCPUs (AMD EPYC, Intel Xeon).", "searches for saddles and their ends with a learned potential, and not DFT (95 atoms): 8 s on one shared H100.", "rev-vdW-DF2 force constants of an adsorbate by finite differences in our DFT code, 2 runs (95 atoms): 468 to 487 s each on 16 vCPUs (AMD EPYC)."]}